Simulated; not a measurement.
{"formula": "Sc4IrAu3", "space_group": "P4/mmm", "property": "Bader charges", "method": {"name": "r²SCAN, with Bader's analysis of the density", "program": "our DFT code", "known_error": "In our tests on over 100 crystals, our DFT code's and VASP's mean charges of an element differed by 0.01 e in the median, and by about 0.3 e at most, in perchlorates, where our DFT code's match a calculation with all the electrons."}, "notes": ["Sites are numbered by element in the order of the structure's list, and are given only where an element's atoms differ by 0.05 e or more.", "A Bader charge is not an oxidation state: in a salt it's usually smaller, and in an alloy it also counts how the atoms share the space.", "Our own script averages the atoms' charges, and gives any maximum of the density on a bond between two like atoms of a non-metal or metalloid to those atoms.", "Electrons between the atoms, as in an electride, count as an atom's unless the density has a maximum there.", "The values leave out spin–orbit coupling."], "structure": {"cell": {"a": 3.302, "c": 13.684}, "sites": [["Sc", "2g", 0, 0, 0.1151], ["Sc", "2g", 0, 0, 0.3717], ["Ir", "1c", 0.5, 0.5, 0], ["Au", "1d", 0.5, 0.5, 0.5], ["Au", "2h", 0.5, 0.5, 0.2453]], "relaxed_in": "r²SCAN", "starting_structure": "a calculated one from the Alexandria database"}, "values": {"mean_charges_e": {"Sc": 1.66, "Ir": -1.86, "Au": -1.59}, "charges_of_unlike_sites_e": {"Au1": -1.63, "Au2": -1.57}, "mean_basin_volumes_Å3": {"Sc": 10.6, "Ir": 26.1, "Au": 26.9}}, "ground_state": {"method": "r²SCAN", "program": "our DFT code", "energy_above_hull_meV_per_atom": 17, "magnetic_order": "none"}, "run_times": {"this_property": ["Our DFT code, r²SCAN single point with Bader charges (8 atoms, 576 k-points): 23 s on 4 vCPUs (AMD EPYC)."]}}